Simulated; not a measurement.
{"formula": "SiC", "space_group": "P6_3mc", "property": "point defect", "of": {"defect": "interstitial O"}, "method": {"name": "DD-RSH-CAM supercell at one k-point, with the atoms relaxed from where r²SCAN left them after a search in PBEsol, and corrected for its size, with r²SCAN's changes of energy in a larger supercell of 184 atoms", "program": "VASP 6.6.1, with our DFT code for the band gap and the permittivities, and pydefect 0.10.1 for the correction", "known_error": "This sort of defect wasn't checked systematically, but donors' levels deeper than 0.1 eV were 0.4 eV from measured ones on average, and anion vacancies' 0.2 eV; those tests had no larger supercell and no relaxation in the hybrid. This method failed a later check on impurities of many sorts, though it would have passed without the cases in Ge. It missed 6 of 24 measured levels, and we allowed at most a fifth. With each missed one put at a band edge, it was off by 19% of the gap on average, and a guess of mid-gap by 28%. That leaves out 82 more, which it hadn't settled or hadn't been run for. Of the 17 in hosts other than Ge it missed 3, and was off by 14%, against that guess's 25%."}, "notes": ["Charges from 0 to −2 were calculated, in a supercell of 96 atoms whose images lie 10.1 Å apart. There, at one mean-value k-point, away from Γ, VASP relaxed 21 defect structures with PBEsol, and then, with r²SCAN, the best at each charge that the defect held. A relaxation stops, often at its first step in the second functional, once it is predicted to gain under 4 meV more in the first or 8 meV in the second, and that gain is counted. One that runs out of steps may have up to 50 meV left. The size correction (after Kumagai and Oba) uses a static permittivity of 9.8 to 10.4 by axis.", "Only its likeliest places were calculated, so a lower one may have been missed. Only the nearest neighbours are listed, so longer bonds may be left out.", "The remaining notes are on the crystal's structure and ground state.", "A crystal with this formula and space group has been made, but this one began from another, predicted structure, and needn't have the same arrangement of atoms.", "The gap in r²SCAN is typically 20 to 30% too narrow, by our tests."], "structure": {"cell": {"a": 3.078, "c": 10.076}, "sites": [["Si", "2a", 0, 0, 0], ["Si", "2b", "1/3", "2/3", 0.2501], ["C", "2a", 0, 0, 0.1874], ["C", "2b", "1/3", "2/3", 0.4381]], "relaxed_in": "r²SCAN", "starting_structure": "a calculated one from the Alexandria database"}, "values": {"host_band_gap_eV": 3.36, "stable_charges": [0, -2], "further_charges_may_be_stable": true, "transition_levels": [{"charges": "0/-2", "above_valence_band_eV": 2.66, "below_conduction_band_eV": 0.7}]}, "ground_state": {"method": "r²SCAN", "program": "our DFT code", "energy_above_hull_meV_per_atom": 0, "magnetic_order": "none"}, "notes_on_the_results": {"notes": ["VASP then relaxed the perfect cell and four of the defect's structures in DD-RSH-CAM, on the same lattice. The perfect cell's atoms hardly moved. The valence-band top is the perfect cell's highest level, moved by r²SCAN's step from its k-point to the true top, and the gap of 3.4 eV is DD-RSH-CAM's by our DFT code. DD-RSH-CAM's share of exact exchange falls from 100% at short range to 15% at long range, which is the inverse of the crystal's electronic permittivity, and is half way between at 0.3 Å.", "With r²SCAN, VASP also relaxed the states that are stable or nearly so in a larger supercell, of 184 atoms whose images lie 13.0 Å apart, and corrected them likewise. That changed their energies by −0.03 eV at 0, −0.08 eV at −1 and −0.04 eV at −2. DD-RSH-CAM wasn't run in that cell, and its energies at those charges are given the same changes.", "As the Fermi level rises through the gap, the defect's charge goes from 0 to −2. (0/−2) lies 2.66 eV above the valence-band top and 0.70 eV below the conduction-band bottom. It takes more than one electron at once (negative U), and there the charge −1 lies 0.89 eV higher. No positive state was found to be stable in the gap.", "Counting from the valence-band top, the study from r²SCAN's energies, in HSE06's gap of 3.1 eV, has (0/−2) at 2.49 eV. That puts (0/−2) 0.66 eV below HSE06's conduction-band bottom.", "At a charge of −2, it has 4 Si at 1.78 Å. At a charge of 0, it has 1 C at 1.41 Å and 1 Si at 1.58 Å.", "The defect's own relaxation in DD-RSH-CAM gained 0.01 eV at 0, 0.02 eV at −1 and 0.01 eV at −2.", "No run was made at a positive charge, since the search stops where PBEsol shows no level of the defect's own for more holes, so such a state isn't ruled out.", "The functionals r²SCAN, HSE06 and DD-RSH-CAM agree that this defect can turn negative (an acceptor level), and that it is stable at a charge of 0 and −2. A level counts here however deep it is, and needn't dope the crystal. Further charges may be stable in each. The one level that can be compared is (0/−2): r²SCAN, HSE06 and DD-RSH-CAM put it 79%, 79% and 79% of the way up their gaps, and differ by under 1% of the gap. These results aren't independent: each hybrid starts from r²SCAN's structures and spins and tries no other charge, and r²SCAN takes HSE06's band edges.", "Across a series of dopants between the atoms in this crystal, r²SCAN, HSE06 and DD-RSH-CAM mostly agree on the trend of the levels that all three give as values. Among 19 dopants, 210 pairs of those levels have the same charges and lie at least 5% of the gap apart in some functional, and all three put 181 of these pairs in the same order. That leaves out any level that one of them doesn't settle, on which they may agree less. On whether a dopant can turn positive, negative, both or neither anywhere in the gap, they agree for 19 of the 19 whose stable charges all three give."]}, "run_times": {"this_property": ["Our DFT code, r²SCAN DFPT permittivity and Born charges with their ground state (8 atoms, 192 k-points, further k-points of its own for the field's response): 10 s on 4 vCPUs (AMD EPYC).", "Our DFT code, RPA@r²SCAN dielectric matrix at one q-point with its ground state (8 atoms, 9 k-points, 742 empty bands, 150 eV screening cutoff): 9 s on 4 vCPUs (AMD EPYC).", "Our DFT code, DD-RSH-CAM single point (8 atoms, 192 k-points): 10 s on 16 vCPUs (AMD EPYC).", "Our DFT code, DD-RSH-CAM's screened stand-in single point with band energies (8 atoms, 192 k-points, bands at 2 k-points): 21 s on 16 vCPUs (AMD EPYC).", "Our DFT code, r²SCAN single point (8 atoms, 192 k-points): 10 s on 4 vCPUs (Intel Xeon).", "Our DFT code, HSE06 single point with band energies (8 atoms, 192 k-points, bands at 2 k-points): 10 s on 16 vCPUs (Intel Xeon).", "Our DFT code, r²SCAN single point with band energies (8 atoms, 300 k-points, bands at 4 k-points): 7 s on 4 vCPUs (Intel Xeon).", "Our DFT code, r²SCAN DFPT Γ-point phonons, permittivity and Born charges with their ground state (8 atoms, 192 k-points, further k-points of its own for the field's response): 13 s on 16 vCPUs (Intel Xeon).", "pydefect, finite-size charge corrections, 22 runs: 2 to 4 s each on 4 vCPUs (AMD EPYC), summing to 57 s.", "Its runs, timed or not, include those on the perfect crystal, and the semilocal search for the defect's structures."]}}